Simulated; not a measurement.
{"formula": "YInSn2Br8", "space_group": "P2/m", "property": "Bader charges", "method": {"name": "r²SCAN+rVV10, with Bader's analysis of the density", "program": "our DFT code", "known_error": "In our tests on over 100 crystals, our DFT code's and VASP's mean charges of an element differed by 0.01 e in the median, and by about 0.3 e at most, in perchlorates, where our DFT code's match a calculation with all the electrons."}, "notes": ["Sites are numbered by element in the order of the structure's list, and are given only where an element's atoms differ by 0.05 e or more.", "A Bader charge is not an oxidation state: in a salt it's usually smaller, and in an alloy it also counts how the atoms share the space.", "Our own script averages the atoms' charges, and gives any maximum of the density on a bond between two like atoms of a non-metal or metalloid to those atoms.", "The values leave out spin–orbit coupling.", "The remaining notes are on the crystal's structure and ground state.", "The gap of a halide in r²SCAN+rVV10 is typically 25 to 35% too narrow, by our tests."], "values": {"mean_charges_e": {"Y": 2.08, "In": 0.75, "Sn": 1.23, "Br": -0.66}, "charges_of_unlike_sites_e": {"Br1": -0.68, "Br2": -0.6, "Br3": -0.68}, "mean_basin_volumes_Å3": {"Y": 15.0, "In": 29.7, "Sn": 24.3, "Br": 40.0}}, "structure": {"cell": {"a": 6.69, "b": 8.881, "c": 7.076, "beta": 91.15}, "sites": [["Y", "1a", 0, 0, 0], ["In", "1b", 0, 0.5, 0], ["Sn", "2l", 0.5, 0.2516, 0.5], ["Br", "2m", 0.226, 0, 0.6695], ["Br", "2n", 0.2628, 0.5, 0.6288], ["Br", "4o", 0.2541, 0.2227, 0.147]], "relaxed_in": "r²SCAN+rVV10", "starting_structure": "a calculated one from the Alexandria database"}, "ground_state": {"method": "r²SCAN+rVV10", "program": "our DFT code", "energy_above_hull_meV_per_atom": 66, "magnetic_order": "none"}, "run_times": {"this_property": ["Our DFT code, r²SCAN+rVV10 single point with Bader charges (12 atoms, 96 k-points): 7 s on 16 vCPUs (AMD EPYC)."]}}